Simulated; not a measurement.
{"formula": "TiNi12Ge3", "space_group": "P4/mmm", "property": "plasma frequency and Fermi velocity", "method": {"name": "r²SCAN", "program": "The DFT code and BoltzTraP2 26.3.1", "known_error": "In our tests on 28 metals, its plasma frequencies missed the measured ones by 13% in the median and were mostly too high, most of all in the magnets Fe and FeSn, at 1.7 and 2.6 times the measured."}, "notes": ["BoltzTraP2 interpolated the bands from 300 irreducible k-points. The sums over the Fermi surface are at 300 K, without spin–orbit coupling. The plasma frequency is Drude's, unscreened. All electrons are taken to have one mean free path λ, which isn't calculated. Correlations that make electrons heavier are left out."], "values": {"plasma_frequency_eV": 1.78, "rms_fermi_velocity_1e5_m_per_s": 1.59, "resistivity_times_mean_free_path_1e-16_ohm_m2": 28.1, "lowest_plasma_frequency_eV": 1.54, "highest_plasma_frequency_eV": 1.89, "resistivity_times_mean_free_path_along_best_axis_1e-16_ohm_m2": 26.3, "resistivity_times_mean_free_path_along_worst_axis_1e-16_ohm_m2": 32.8}, "structure": {"cell": {"a": 3.547, "c": 14.132}, "sites": [["Ti", "1a", 0, 0, 0], ["Ni", "1c", 0.5, 0.5, 0], ["Ni", "1d", 0.5, 0.5, 0.5], ["Ni", "2h", 0.5, 0.5, 0.2517], ["Ni", "4i", 0, 0.5, 0.1266], ["Ni", "4i", 0, 0.5, 0.3754], ["Ge", "1b", 0, 0, 0.5], ["Ge", "2g", 0, 0, 0.2512]], "relaxed_in": "r²SCAN", "starting_structure": "a calculated one from the Alexandria database"}, "ground_state": {"method": "r²SCAN", "program": "dft", "energy_above_hull_meV_per_atom": 2, "magnetic_order": "none"}, "notes_on_the_results": {"notes": ["The plasma frequency is 1.89 eV in the ab plane and 1.54 along c, with a root mean square of 1.78. On their own k-mesh, these sums have 0.53 states per eV and atom at the Fermi level.", "The resistivity times λ is 26.3 × 10⁻¹⁶ Ω m² in the ab plane and 32.8 along c, with a harmonic mean of 28.1."]}, "run_times": {"this_property": ["r²SCAN single point with band energies, 5 runs (16 atoms, 256 k-points): from 11 s (bands at 56 k-points) to 41 s (bands at 320 k-points) on 16 vCPUs (AMD EPYC), summing to 2.1 min.", "BoltzTraP2, band interpolation and Boltzmann transport, 3 runs (16 atoms, 15 bands): from 4 s (56 irreducible k-points) to 4 s (300 irreducible k-points) on 4 vCPUs (Intel Xeon), summing to 12 s.", "Together these used 34 vCPU-minutes."]}}